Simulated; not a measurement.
{"formula": "Sr2Au3In5", "space_group": "Cmc2_1", "property": "relaxed structure and formation energy", "method": {"name": "r²SCAN", "program": "our DFT code", "known_error": "On alloys and other crystals with few anions or none in our tests, it missed measured formation enthalpies by 0.05 eV per atom and volumes by 1.5% on average. Its competing phases and elements may have used any of our builds. Put on one zero, their energies agreed within 0.13 meV per atom in nine of ten, but about one magnetic run in fifty ended in another state."}, "notes": ["A learned potential took the relaxation's first steps, and DFT finished it. No distortion of lower symmetry was looked for, except any that an order of spins or orbitals brings, so the crystal may be unstable against one.", "The values with spin–orbit coupling rest on a further run, with no atom moved. All the others leave it out. In our tests on six compounds, our DFT code and VASP differed by 0.01 eV per atom on average in the coupling's effect on the formation energy.", "The hull is built from a list of measured and predicted phases of these elements, in the same method. Most of those were relaxed by a learned potential and then loosely by DFT, which in a few left the potential's cell as it was.", "In our tests the cohesive energies of 22 transition metals missed by 0.4 eV per atom on average, and a compound carries its elements' errors in proportion.", "The states at the Fermi level are averaged over about 0.1 eV.", "A label such as Sr1 counts that element's sites, in the structure's order.", "The formation energy is relative to fcc Sr (ferromagnetic in r²SCAN, unlike the real metal; the moments lower that metal by about 8 meV per Sr atom), fcc Au and tetragonal In.", "Our list of phases has no other structure of this formula, so none was compared."], "structure": {"cell": {"a": 4.738, "b": 27.347, "c": 7.56}, "sites": [["Sr", "4a", 0, 0.019, 0], ["Sr", "4a", 0, 0.3247, 0.0479], ["Au", "4a", 0, 0.1087, 0.7396], ["Au", "4a", 0, 0.2737, 0.5563], ["Au", "4a", 0, 0.4516, 0.791], ["In", "4a", 0, 0.1007, 0.3521], ["In", "4a", 0, 0.2079, 0.2548], ["In", "4a", 0, 0.2063, 0.8525], ["In", "4a", 0, 0.377, 0.5124], ["In", "4a", 0, 0.4467, 0.1759]], "relaxed_in": "r²SCAN", "before_relaxation": {"source": "a calculated one from the Alexandria database", "space_group": "Cmc2_1", "cell": {"a": 4.751, "b": 27.744, "c": 7.68}, "sites": [["Sr", "4a", 0, 0.0194, 0], ["Sr", "4a", 0, 0.3239, 0.0547], ["Au", "4a", 0, 0.1095, 0.7434], ["Au", "4a", 0, 0.2728, 0.5615], ["Au", "4a", 0, 0.4536, 0.7917], ["In", "4a", 0, 0.1007, 0.3524], ["In", "4a", 0, 0.2075, 0.2603], ["In", "4a", 0, 0.2066, 0.8579], ["In", "4a", 0, 0.3764, 0.5189], ["In", "4a", 0, 0.4459, 0.1761]]}}, "values": {"formation_energy_eV_per_atom": -0.591, "energy_above_hull_meV_per_atom": 13, "cohesive_energy_eV_per_atom": 3.18, "band_gap_eV": 0.0, "states_at_fermi_level_per_eV_per_atom": 0.39, "unenhanced_sommerfeld_coefficient_mJ_per_K2_per_mol_of_atoms": 0.91, "density_g_per_cm3": 9.09, "volume_Å3_per_atom": 24.49, "magnetic_order": "none", "formation_energy_with_spin_orbit_eV_per_atom": -0.604, "band_gap_with_spin_orbit_eV": 0.0, "states_at_fermi_level_with_spin_orbit_per_eV_per_atom": 0.38, "dimensions_of_bonding": 3, "is_polar": true, "nearest_neighbours_Å": {"Au–In": 2.8, "Sr–Au": 3.15}, "neighbours": {"Sr1": "5 Au (1 at 3.15, 2 at 3.33 and 2 at 3.39 Å), 8 In at 3.36 to 3.70 Å and 2 Sr at 3.92 Å", "Sr2": "4 Au (2 at 3.32 and 2 at 3.59 Å) and 10 In at 3.36 to 3.79 Å", "Au1": "6 In at 2.80 to 3.17 Å and 3 Sr (1 at 3.15 and 2 at 3.32 Å)", "Au2": "7 In at 2.84 to 2.90 Å and 2 Sr at 3.59 Å", "Au3": "5 In at 2.81 to 2.93 Å and 4 Sr (2 at 3.33 and 2 at 3.39 Å)", "In1": "3 Au (2 at 2.81 and 1 at 2.94 Å), 5 In (1 at 3.02, 2 at 3.55 and 2 at 3.64 Å) and 4 Sr (3 at 3.46 and 1 at 3.48 Å)", "In2": "3 Au (2 at 2.85 and 1 at 2.90 Å), 4 In (1 at 3.02, 1 at 3.04 and 2 at 3.42 Å) and 3 Sr (2 at 3.36 and 1 at 3.56 Å)", "In3": "4 Au (1 at 2.80, 2 at 2.88 and 1 at 2.90 Å), 5 In (1 at 3.04, 2 at 3.42 and 2 at 3.50 Å) and 3 Sr (2 at 3.41 and 1 at 3.56 Å)", "In4": "4 Au (1 at 2.84, 1 at 2.93 and 2 at 3.17 Å), 7 In at 3.18 to 3.79 Å and 3 Sr (2 at 3.70 and 1 at 3.79 Å)", "In5": "4 Au (2 at 2.85, 1 at 2.91 and 1 at 2.92 Å), 1 In at 3.18 Å and 5 Sr (2 at 3.36, 1 at 3.47 and 2 at 3.54 Å)"}, "lowest_mixture_of_other_formulas": [{"formula": "Sr2Au3In4", "space_group": "P-62m", "share_of_atoms": 0.491, "formation_energy_eV_per_atom": -0.649, "structure_is_from": "the Materials Project"}, {"formula": "SrAuIn3", "space_group": "I4mm", "share_of_atoms": 0.273, "formation_energy_eV_per_atom": -0.565, "structure_is_from": "the Materials Project"}, {"formula": "Sr4Au9In13", "space_group": "P-6m2", "share_of_atoms": 0.236, "formation_energy_eV_per_atom": -0.555, "structure_is_from": "the Materials Project"}], "energy_above_that_mixture_meV_per_atom": 13}, "notes_on_the_results": {"notes": ["The relaxed crystal is itself among the listed phases, one from Alexandria.", "No lower state came from starting with parallel spins."]}, "run_times": {"relaxation_and_ground_state": ["The learned potential PET-MAD, first guess at the structure, which DFT may not use (20 atoms): 13 s on 4 vCPUs (AMD EPYC).", "Our DFT code, r²SCAN single point, 2 runs (20 atoms): 46 s (20 k-points, spin-polarised) and 62 s (80 k-points, light settings) on 4 vCPUs (Intel Xeon).", "Our DFT code, r²SCAN single point, 3 runs (20 atoms): from 37 s (288 k-points) to 40 s (80 k-points, spin-polarised, light settings) on 16 vCPUs, summing to 1.9 min.", "Our DFT code, r²SCAN relaxation (20 atoms, 80 k-points, 4 steps): 18 s on 16 vCPUs (AMD EPYC).", "Our DFT code, r²SCAN single point with band energies (20 atoms, 120 k-points, bands at 118 k-points): 1.7 min on 16 vCPUs (Intel Xeon).", "Our DFT code, r²SCAN single point with density of states (20 atoms, 48 k-points, 384-point k-mesh for the density of states): 18 s on 16 vCPUs (AMD EPYC).", "Our DFT code, r²SCAN+SOC single point with density of states (20 atoms, 48 k-points, 384-point k-mesh for the density of states): 76 s on 16 vCPUs (AMD EPYC).", "Together these used 96 vCPU-minutes."]}}